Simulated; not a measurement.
{"formula": "BiNiNpO6", "space_group": "P-31c", "property": "relaxed structure and formation energy", "method": {"name": "r²SCAN+U (U = 2.4 eV on Ni)", "program": "dft", "known_error": "On oxides and halides with a U in our tests, it missed measured formation enthalpies by 0.03 eV per atom and volumes by 1% on average."}, "notes": ["A learned potential took the relaxation's first steps, and DFT finished it. No distortion of lower symmetry was looked for, except any that an order of spins or orbitals brings, so the crystal may be unstable against one.", "The values with spin–orbit coupling rest on a further run, with no atom moved and the spins started along c. All the others leave it out. With Pa to Cm we haven't tested the coupling's effect on the formation energy against measurement, and it can differ much between functionals and between programs.", "The hull is built from a list of measured and predicted phases of these elements, in the same method. Most of those were relaxed by a learned potential and then loosely by DFT, which in a few left the potential's cell as it was.", "The energies of the metals with a U, and of O₂, F₂ and Cl₂, each have a shift that is fitted to measured formation enthalpies.", "Our list of phases has no other structure of this formula, so none was compared.", "Neptunium has no stable isotope, so this crystal is radioactive.", "Its gap is called direct or indirect in the zone of the magnetic cell, which is twice as large as the crystal's primitive cell and folds its bands.", "Its band edges weren't searched for again with spin–orbit coupling, so its gap with that may be too wide. Its two gaps alone don't show whether spin–orbit coupling has inverted the bands.", "In our tests on oxides of divalent Mn or Ni, the gap in r²SCAN with a U was mostly too narrow, by up to 1.8 eV.", "With spin–orbit coupling a gap in r²SCAN+U is usually too narrow, unless the bands are inverted, so it needn't be nearer the real one than the gap without.", "r²SCAN+U can choose the wrong magnetic order, or give one to a crystal that really has none."], "caution": "Some of these results are doubtful; see the notes after them.", "structure": {"cell": {"a": 5.3, "c": 10.11}, "sites": [["Bi", "2b", 0, 0, 0], ["Ni", "2c", "1/3", "2/3", 0.25], ["Np", "2d", "2/3", "1/3", 0.25], ["O", "12i", 0.0068, 0.3601, 0.6393]], "relaxed_in": "r²SCAN+U (U = 2.4 eV on Ni)", "before_relaxation": {"source": "a calculated one from the Alexandria database", "space_group": "P-31c", "cell": {"a": 5.362, "c": 10.154}, "sites": [["Bi", "2b", 0, 0, 0], ["Ni", "2c", "1/3", "2/3", 0.25], ["Np", "2d", "2/3", "1/3", 0.25], ["O", "12i", 0.0088, 0.3607, 0.6393]]}}, "values": {"formation_energy_eV_per_atom": -2.02, "energy_above_hull_meV_per_atom": 57, "band_gap_eV": 0.35, "gap_is_direct": false, "least_direct_gap_eV": 0.38, "density_g_per_cm3": 8.11, "volume_Å3_per_atom": 13.66, "magnetic_order": "antiferromagnetic", "kind_of_order_is_decided_in_this_method": false, "net_moment_μB_per_formula_unit": 0.0, "formation_energy_with_spin_orbit_eV_per_atom": -2.005, "band_gap_with_spin_orbit_eV": 0.18, "dimensions_of_bonding": 3, "is_polar": false, "nearest_neighbours_Å": {"Np–O": 2.02, "Ni–O": 2.07, "Bi–O": 2.36}, "neighbours": {"Bi": "6 O at 2.36 Å [BiO₆ octahedron]", "Ni": "6 O at 2.07 Å [NiO₆ octahedron, angles 82 to 93°]", "Np": "6 O at 2.02 Å [NpO₆ octahedron, angles 84 to 92°]", "O": "1 Np at 2.02 Å, 1 Ni at 2.07 Å and 1 Bi at 2.36 Å"}, "shortest_distances_of_other_pairs_Å": {"Ni–Np": 3.06, "Bi–Ni": 3.97, "Bi–Np": 3.97}, "lowest_mixture_of_other_formulas": [{"formula": "Bi2NpO6", "space_group": "Pca2_1", "share_of_atoms": 0.5, "formation_energy_eV_per_atom": -2.218, "structure_is_by_analogy": true}, {"formula": "NiNpO4", "space_group": "P2_1/c", "share_of_atoms": 0.333, "formation_energy_eV_per_atom": -2.489, "structure_is_from": "Alexandria"}, {"formula": "Ni7O8", "space_group": "Fm-3m", "share_of_atoms": 0.119, "formation_energy_eV_per_atom": -1.166, "structure_is_from": "our own calculations"}, {"formula": "O2", "share_of_atoms": 0.048}], "energy_above_that_mixture_meV_per_atom": 57}, "notes_on_the_results": {"notes": ["The lowest orders that were compared lie within 1 meV per magnetic atom of each other, so in this method the crystal would order only below about 10 K, if at all, unless other pairs of spins couple more strongly.", "Through its 6 O, Bi shares corners with 6 Ni and 6 Np. Through its 6 O, Ni shares edges with 3 Np, and corners with 6 Bi. Through its 6 O, Np shares edges with 3 Ni, and corners with 6 Bi.", "The formation energy is relative to rhombohedral Bi, Ni's fitted energy, α-Np and O₂'s fitted energy.", "The magnetic order is undecided, since the lowest states are too close to rank with confidence.", "The gap depends on the order: in r²SCAN+U and on the same k-points, another state, with a net moment of 2.0 μB per formula unit, has a gap that is 0.10 eV narrower.", "Occupations of the d shells' natural orbitals, out of 1 for each spin, with U = 2.4 eV on Ni: Ni, majority 0.99 × 5 and minority 0.99 × 3, 0.16 × 2.", "The electrons with a U may settle in several states, and this is the lowest that a search found in this cell."]}, "run_times": {"relaxation_and_ground_state": ["The learned potential PET-OMat, first guess at the structure, which DFT may not use (18 atoms): 7 s on 4 vCPUs (Intel Xeon).", "r²SCAN+U single point, 9 runs: from 23 s (18 atoms, 75 k-points, light settings) to 71 s (18 atoms, 75 k-points, spin-polarised, light settings) on 4 vCPUs (Intel Xeon), summing to 7.9 min.", "r²SCAN+U single point, 8 runs (spin-polarised): from 20 s (36 atoms, 54 k-points, light settings) to 1.7 min (36 atoms, 96 k-points) on 16 vCPUs, summing to 6.4 min.", "r²SCAN+U search for the lowest filling of the orbitals, 2 runs (spin-polarised, light settings): 39 s (36 atoms, 6 k-points) and 1.8 min (18 atoms, 12 k-points) on 4 vCPUs (Intel Xeon).", "r²SCAN+U relaxation (18 atoms, 75 k-points, spin-polarised, 5 steps): 30 s on 16 vCPUs (AMD EPYC).", "r²SCAN+U single point with band energies, 4 runs (36 atoms, spin-polarised): from 24 s (24 k-points, bands at 12 k-points) to 2.2 min (96 k-points, bands at 21 k-points) on 16 vCPUs, summing to 6.0 min.", "r²SCAN+U+SOC single point with band energies (36 atoms, 24 k-points, bands at 12 k-points): 12 min on 16 vCPUs (Intel Xeon).", "Together these used 7.5 vCPU-hours."]}}